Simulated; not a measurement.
{"formula": "NaGaCl4", "space_group": "P2_12_12_1", "property": "Seebeck coefficient against doping and temperature", "of": {"carriers": "holes"}, "method": {"name": "Boltzmann equation at a constant relaxation time, on HSE06's bands with spin–orbit coupling, as our own script fitted them to its levels and r²SCAN's", "program": "The DFT code and BoltzTraP2 26.3.1", "known_error": "In our only tests with gaps over 1 eV in r²SCAN, on three oxides and TiCoSb, whose gaps reach 2.2 eV, it fell short of all 14 measured coefficients, typically by a third. Our checks add no k-points between the lines that a note describes, so a value can occasionally be off by several times what they show, above all where many bands cross near an edge, as in a supercell."}, "notes": ["Each mass is that of one parabolic band with as many holes and the same conductivity or Seebeck coefficient.", "The values without an axis are for grains of all orientations side by side.", "While one sign of carrier conducts, the coefficient depends on how the relaxation time changes with energy, and not on its length. The second set of values has scattering in proportion to the density of states, which in doped crystals missed measurements by more, nearly always falling short, and sometimes had the wrong sign.", "Doping only moves the Fermi level in the static crystal's bands, which is crude at 10²¹ per cm³. Phonon drag and polarons are left out, and whether the crystal can be so doped or so heated isn't calculated.", "The remaining notes are on the crystal's structure and ground state.", "The gap of a halide in r²SCAN+rVV10 is typically 25 to 35% too narrow, by our tests."], "caution": "Some of these results are doubtful; see the notes after them.", "values": {"net_doping_per_cm3": [1e+18, 1e+19, 1e+20, 1e+21], "seebeck_coefficient_microvolt_per_K": {"300 K": [712, 514, 319, 139], "600 K": [797, 599, 401, 207], "900 K": [839, 640, 442, 246]}, "seebeck_coefficient_with_scattering_by_density_of_states_microvolt_per_K": {"300 K": [625, 427, 234, 73], "600 K": [738, 540, 342, 155], "900 K": [796, 598, 400, 207]}, "seebeck_coefficient_by_axis_microvolt_per_K": {"a": {"300 K": [727, 529, 332, 138], "600 K": [782, 583, 385, 185], "900 K": [816, 617, 419, 220]}, "b": {"300 K": [681, 484, 291, 136], "600 K": [808, 609, 412, 226], "900 K": [862, 664, 466, 271]}, "c": {"300 K": [717, 518, 322, 141], "600 K": [808, 610, 412, 220], "900 K": [846, 648, 450, 253]}}, "conductivity_over_relaxation_time_1e18_per_ohm_m_s": {"300 K": [0.0038, 0.038, 0.37, 2.9], "600 K": [0.0022, 0.022, 0.21, 1.9], "900 K": [0.0015, 0.015, 0.15, 1.4]}, "conductivity_over_relaxation_time_by_axis_1e18_per_ohm_m_s": {"a": {"300 K": [0.0046, 0.046, 0.46, 4.0], "600 K": [0.0026, 0.026, 0.26, 2.3], "900 K": [0.0017, 0.017, 0.17, 1.5]}, "b": {"300 K": [0.0028, 0.028, 0.26, 1.7], "600 K": [0.0015, 0.015, 0.14, 1.3], "900 K": [0.0011, 0.011, 0.11, 1.1]}, "c": {"300 K": [0.004, 0.04, 0.39, 3.1], "600 K": [0.0024, 0.024, 0.24, 2.2], "900 K": [0.0018, 0.018, 0.18, 1.7]}}, "fermi_level_below_the_valence_band_top_eV": {"300 K": [-0.15, -0.09, -0.03, 0.04], "600 K": [-0.38, -0.26, -0.14, -0.01], "900 K": [-0.62, -0.44, -0.26, -0.07]}, "conductivity_mass_in_electron_masses": {"300 K": [7.4, 7.4, 7.7, 9.6], "600 K": [13, 13, 13, 15], "900 K": [18, 18, 19, 20]}, "seebeck_mass_in_electron_masses": {"300 K": [5.4, 5.5, 5.5, 5.5], "600 K": [5.3, 5.3, 5.2, 5.1], "900 K": [4.8, 4.8, 4.8, 4.7]}, "highest_power_factor_over_relaxation_time_1e10_W_per_m_K2_s": {"300 K": 6.0, "600 K": 8.2, "900 K": 8.5}, "doping_at_that_power_factor_per_cm3": {"300 K": 6e+20, "600 K": 1e+21, "900 K": 1e+21}, "seebeck_coefficient_at_that_power_factor_microvolt_per_K": {"300 K": 175, "600 K": 207, "900 K": 246}, "gap_of_these_bands_eV": 5.86}, "structure": {"cell": {"a": 6.125, "b": 9.675, "c": 10.06}, "sites": [["Na", "4a", 0.0594, 0.0373, 0.3684], ["Ga", "4a", 0.0339, 0.7369, 0.7128], ["Cl", "4a", 0.1371, 0.5586, 0.5966], ["Cl", "4a", 0.1722, 0.7293, 0.913], ["Cl", "4a", 0.1751, 0.9246, 0.6245], ["Cl", "4a", 0.1769, 0.7568, 0.2844]], "relaxed_in": "r²SCAN+rVV10", "starting_structure": "a calculated one from the Materials Project"}, "ground_state": {"method": "r²SCAN+rVV10", "program": "dft", "energy_above_hull_meV_per_atom": 0, "magnetic_order": "none"}, "notes_on_the_results": {"notes": ["The holes are so heavy that they may hop rather than move in bands, which the calculation assumes.", "The bands are r²SCAN's, corrected by a fit to HSE06's own levels at 36 k-points. Near the edges the fit misses a point that is left out of it by about 2 meV, on average.", "The bands have a gap of 5.86 eV, against a gap of 5.03 eV in r²SCAN with spin–orbit coupling.", "Within 0.3 eV of their top, the valence bands have maxima at Γ (one valley), at Γ (one valley, 0.03 eV lower), at the zone-boundary point k = (0, 0.5, 0) (one valley, 0.05 eV lower), at a point near k = (0.05, 0.31, 0) (2 valleys, in one spin–orbit branch, 0.09 eV lower) and further off at other points. Here k is in the reciprocal axes of the conventional cell. Valleys with a barrier of under 15 meV between them count as one. Where the coupling parts the spins, a valley that is named for a point may lie beside it. Where two bands cross, the interpolation can make the crossing look like a valley.", "The sums count the calculated bands' states within 1.2 eV of the band edges, with BoltzTraP2's limit on the Fermi function's argument (fd._FD_XMAX) set to 60. For the second set, our script finds the mean squared velocity at each energy in bins of 0.005 meV, on up to eight randomly shifted k-meshes.", "BoltzTraP2 interpolated the bands from 205 k-points that symmetry leaves distinct, and misses further points near the edges by about 1 meV. The crystal's lattice planes lie up to 10.1 Å apart, so each k-point near a band edge was put on a line of 12 across the zone, at right angles to those planes. As a check, the sums were repeated with lines of half as many, and with a Fourier series that is smoother from one line to the next, each time with other random shifts. That changes the given tables of Seebeck coefficients and conductivities by 3% or less, with a coefficient's size taken as at least 86 μV/K and at most 500.", "The highest power factor is sought among the dopings of 10¹⁷ to 10²¹ per cm³ that give the coefficient the carriers' own sign, and leave the Fermi level within 0.5 eV of the gap. At 600 and 900 K it is still rising at one of those limits."]}, "run_times": {"this_property": ["r²SCAN single point (24 atoms, 16 k-points): 15 s on 4 vCPUs (AMD EPYC).", "r²SCAN single point (24 atoms, 72 k-points): 18 s on 16 vCPUs (AMD EPYC).", "r²SCAN single point with band energies (24 atoms, 16 k-points, bands at 54 k-points): 25 s on 16 vCPUs (AMD EPYC).", "r²SCAN single point with band energies (24 atoms, 16 k-points, bands at 4 k-points): 19 s on 4 vCPUs (AMD EPYC).", "r²SCAN+SOC single point with band energies, 5 runs (24 atoms, 16 k-points): from 14 s (bands at 4 k-points) to 2.4 min (bands at 20 k-points) on 16 vCPUs, summing to 5.9 min.", "Gaussian-process model of a hybrid's correction to the bands, 3 runs: 1 to 2 s each on 4 vCPUs (AMD EPYC), summing to 5 s.", "HSE06+SOC single point with band energies, 5 runs (24 atoms, 12 k-points, bands at 6 k-points, light settings): 3.6 to 8.6 min each on 32 vCPUs (Intel Xeon), summing to 28 min.", "r²SCAN+SOC single point with band energies, 2 runs (24 atoms, 16 k-points): 1.9 min (bands at 70 k-points) and 3.0 min (bands at 71 k-points) on 16 vCPUs (Intel Xeon).", "BoltzTraP2, band interpolation and Boltzmann transport, 3 runs (24 atoms, 58 bands): from 38 s (205 irreducible k-points) to 46 s (143 irreducible k-points) on 4 vCPUs (AMD EPYC), summing to 2.1 min.", "BoltzTraP2, band interpolation and search for valleys (24 atoms, 58 bands, 70 irreducible k-points): 4 s on 4 vCPUs (AMD EPYC).", "Together these used 18 vCPU-hours."]}}